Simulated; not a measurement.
{"formula": "AgTe3I", "space_group": "Pmna", "property": "effective masses", "method": {"name": "r²SCAN+rVV10 without spin–orbit coupling or phonons, as the bare bands' conductivity masses, averaged over each edge's carriers at 300 K", "program": "The DFT code and BoltzTraP2 26.3.1", "known_error": "In our tests against HSE06 with spin–orbit coupling, r²SCAN's mean masses were 8% off for the electrons of 12 semiconductors and 13% off for the holes of nine, which were mostly too light."}, "notes": ["A carrier's mass is the harmonic mean over directions.", "The distance to the next band is the least at one k-point, among the states within 0.1 eV of the edge.", "Spin–orbit coupling on its heavy atoms can change the masses markedly.", "Coordinates of k are in the reciprocal axes of the conventional cell.", "The remaining notes are on the crystal's structure and ground state.", "r²SCAN+rVV10 puts Cu's and Ag's filled d levels too high, so such a compound's gap is typically 0.6 to 1.1 eV too narrow, and can close."], "values": {"electron_mass_mₑ": 0.55, "electron_masses_by_direction_mₑ": {"along c": 0.29, "along b": 0.66, "along a": 2.2}, "electron_density_of_states_mass_mₑ": 1.0, "effective_density_of_conduction_states_at_300_K_per_cm3": 2.5e+19, "conduction_bottom_at": "zone-boundary point k = (0, 0.5, 0)", "distance_to_the_next_conduction_band_eV": 0.0, "hole_mass_mₑ": 1.1, "hole_masses_by_direction_mₑ": {"along c": 0.64, "along b": 1.5, "along a": 2.0}, "hole_density_of_states_mass_mₑ": 1.4, "effective_density_of_valence_states_at_300_K_per_cm3": 4.1e+19, "valence_top_at": "zone-boundary point k = (0, 0.5, 0)", "distance_to_the_next_valence_band_eV": 0.0}, "structure": {"cell": {"a": 16.315, "b": 4.724, "c": 8.851}, "sites": [["Ag", "4g", 0.25, 0.2977, 0.25], ["Te", "4h", 0, 0.3675, 0.2168], ["Te", "8i", 0.1257, 0.3563, 0.6378], ["I", "4e", 0.1746, 0, 0]], "relaxed_in": "r²SCAN+rVV10", "starting_structure": "a calculated one from the Materials Project"}, "ground_state": {"method": "r²SCAN+rVV10", "program": "dft", "energy_above_hull_meV_per_atom": 2, "magnetic_order": "none"}, "run_times": {"this_property": ["r²SCAN+rVV10 single point with band energies, 6 runs (20 atoms, 16 k-points): from 29 s (bands at 24 k-points) to 2.0 min (bands at 320 k-points) on 16 vCPUs (Intel Xeon), summing to 8.6 min.", "BoltzTraP2, band interpolation and Boltzmann transport (20 atoms, 7 bands, 629 irreducible k-points): 10 s on 4 vCPUs (AMD EPYC).", "Together these used 2.3 vCPU-hours."]}}